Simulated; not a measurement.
{"formula": "TlZnAsO4", "space_group": "P2_1", "property": "band gap", "method": {"name": "HSE06, without phonons or spin–orbit coupling, but for the values that name the coupling", "program": "dft"}, "notes": ["HSE06's band edges were sought on its k-mesh, at points where the ground state's bands lie at or near their edges, and where its own levels pointed to a narrower gap. So a place that symmetry doesn't fix is usually taken from those bands, and is only rough.", "The change that spin–orbit coupling makes to the gap is from HSE06 made self-consistent with it.", "Coordinates of k are in the reciprocal axes of the conventional cell."], "structure": {"cell": {"a": 8.949, "b": 5.645, "c": 8.924, "beta": 91.25}, "sites": [["Tl", "2a", 0.0023, 0, 0.3243], ["Tl", "2a", 0.4972, 0.9659, 0.1874], ["Zn", "2a", 0.172, 0.9521, 0.9268], ["Zn", "2a", 0.3218, 0.4826, 0.4012], ["As", "2a", 0.19, 0.4561, 0.0647], ["As", "2a", 0.313, 0.9817, 0.6009], ["O", "2a", 0.0209, 0.4902, 0.9776], ["O", "2a", 0.1713, 0.3922, 0.2483], ["O", "2a", 0.1799, 0.8779, 0.716], ["O", "2a", 0.2772, 0.2717, 0.5661], ["O", "2a", 0.2853, 0.2378, 0.9782], ["O", "2a", 0.2854, 0.7117, 0.0415], ["O", "2a", 0.3015, 0.8231, 0.44], ["O", "2a", 0.4821, 0.9533, 0.6875]], "relaxed_in": "r²SCAN", "starting_structure": "a calculated one from the Materials Project"}, "values": {"band_gap_eV": 4.61, "gap_type": "indirect", "valence_top_at": "near k = (0, 0.43, 0.5)", "conduction_bottom_at": "near k = (0.27, 0, 0.01)", "least_direct_gap_eV": 4.72, "least_direct_gap_at": "near k = (0.01, 0.46, −0.49)", "band_gap_with_spin_orbit_eV": 4.48, "least_direct_gap_with_spin_orbit_eV": 4.59}, "ground_state": {"method": "r²SCAN", "program": "dft", "energy_above_hull_meV_per_atom": 0, "band_gap_eV": 3.77, "band_gap_with_spin_orbit_eV": 3.64, "magnetic_order": "none"}, "notes_on_the_results": {"on_the_method": {"known_error": "In our tests on crystals other than halides to which it gave 4 to 6 eV, HSE06 missed 14 measured band gaps by 0.4 eV on average, nearly always too narrow, and 28 edges of absorption by as much, either way."}}, "run_times": {"this_property": ["HSE06 single point with band energies, 2 runs (28 atoms): 86 s (18 k-points, bands at 9 k-points) and 1.8 min (12 k-points, bands at 4 k-points) on 16 vCPUs.", "HSE06+SOC single point with band energies (28 atoms, 12 k-points, bands at 4 k-points): 14 min on 8 vCPUs (AMD EPYC).", "Together these used 2.7 vCPU-hours."]}}